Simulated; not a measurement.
{"series": "recombinative desorption, as the crystal changes (reaction: H* + H* → H₂(g); face: (001)-2×1; cover of the other sites: none; strain: that of growth on Ge; at the two atoms of one dimer (Ge–H and Ge–H))", "what_changes": "the crystal", "about": "These values are gathered from the members' own records, and the series may have further members that aren't given here. A pair of members is compared in the methods that have both. The methods disagree on it if two put it in opposite orders, each by more than any stated margin, and it's otherwise too close to tell if one is within that margin. Signs are counted likewise. A percentage is null where the mean size is within the margin. Agreement between methods doesn't show that they're right.", "quantities": [{"quantity": "the barrier from the lowest earlier minimum on the surface to the saddle, in eV", "methods_and_checks": ["Plane-wave PAW DFT on slabs in the DFT code, with no zero-point terms. A learned potential proposed the structures, r²SCAN+rVV10 converged them, and any other method is a single point on those. This sort of step missed our check against measurements. Against 6 measured barriers to the desorption of H₂ from Si, Ge and diamond, and of HCl and HBr from Ge, with zero-point terms added and the lowest of our mechanisms for each, r²SCAN+rVV10 was off by 0.33 eV on average (15% of their mean size), and too high in 4. On the same structures the error was 0.34 eV (15%) in HSE06-D3(BJ), 0.43 eV (19%) in rev-vdW-DF2, 0.49 eV (21%) in RPBE. Of 8 differences over 0.3 eV between those cases, r²SCAN+rVV10 had the right sign in 8, and was off by 0.63 eV (39%) on average. Most of the references rest on desorption peaks with an assumed prefactor, and are uncertain by about 15%. The largest misses, on diamond, are each for one mechanism. RPBE has no dispersion term, so can put a state that dispersion binds, as it does a large adsorbed molecule, far too high. The methods' agreement is therefore also counted without it."], "members": [{"member": "Ge", "note": "Its own record lists a doubt.", "r²SCAN+rVV10": 1.97, "HSE06-D3(BJ)": 1.98, "rev-vdW-DF2": 1.7, "RPBE": 1.74}, {"member": "Ge₀.₈₇₅Sn₀.₁₂₅", "note": "Its own record lists a doubt.", "r²SCAN+rVV10": 1.95, "HSE06-D3(BJ)": 1.95, "rev-vdW-DF2": 1.67, "RPBE": 1.71}], "agreement": {"margin": 0.03, "all methods but RPBE": {"on_each_member's_sign": {"agree": 2, "disagree": 0}, "on_each_pair's_order": {"agree": 0, "disagree": 0, "too_close_to_tell": 1}}, "all methods": {"on_each_member's_sign": {"agree": 2, "disagree": 0}, "on_each_pair's_order": {"agree": 0, "disagree": 0, "too_close_to_tell": 1}}, "HSE06-D3(BJ) against r²SCAN+rVV10": {"on_each_member's_sign": {"agree": 2, "disagree": 0}, "on_each_pair's_order": {"agree": 0, "disagree": 0, "too_close_to_tell": 1}, "mean_difference": 0.005, "mean_absolute_difference_as_percent_of_the_mean_size": 0.3, "mean_absolute_difference_in_changes_between_members_as_percent_of_their_mean_size": null}, "rev-vdW-DF2 against r²SCAN+rVV10": {"on_each_member's_sign": {"agree": 2, "disagree": 0}, "on_each_pair's_order": {"agree": 0, "disagree": 0, "too_close_to_tell": 1}, "mean_difference": -0.275, "mean_absolute_difference_as_percent_of_the_mean_size": 14.0, "mean_absolute_difference_in_changes_between_members_as_percent_of_their_mean_size": null}, "RPBE against r²SCAN+rVV10": {"on_each_member's_sign": {"agree": 2, "disagree": 0}, "on_each_pair's_order": {"agree": 0, "disagree": 0, "too_close_to_tell": 1}, "mean_difference": -0.235, "mean_absolute_difference_as_percent_of_the_mean_size": 12.0, "mean_absolute_difference_in_changes_between_members_as_percent_of_their_mean_size": null}}}, {"quantity": "the largest rise on the whole way from the reactants to the products, any desorption included, in eV", "methods_and_checks": ["Plane-wave PAW DFT on slabs in the DFT code, with no zero-point terms. A learned potential proposed the structures, r²SCAN+rVV10 converged them, and any other method is a single point on those. This sort of step missed our check against measurements. Against 6 measured barriers to the desorption of H₂ from Si, Ge and diamond, and of HCl and HBr from Ge, with zero-point terms added and the lowest of our mechanisms for each, r²SCAN+rVV10 was off by 0.33 eV on average (15% of their mean size), and too high in 4. On the same structures the error was 0.34 eV (15%) in HSE06-D3(BJ), 0.43 eV (19%) in rev-vdW-DF2, 0.49 eV (21%) in RPBE. Of 8 differences over 0.3 eV between those cases, r²SCAN+rVV10 had the right sign in 8, and was off by 0.63 eV (39%) on average. Most of the references rest on desorption peaks with an assumed prefactor, and are uncertain by about 15%. The largest misses, on diamond, are each for one mechanism. RPBE has no dispersion term, so can put a state that dispersion binds, as it does a large adsorbed molecule, far too high. The methods' agreement is therefore also counted without it."], "members": [{"member": "Ge", "note": "Its own record lists a doubt.", "r²SCAN+rVV10": 1.97, "HSE06-D3(BJ)": 1.98, "rev-vdW-DF2": 1.7, "RPBE": 1.74}, {"member": "Ge₀.₈₇₅Sn₀.₁₂₅", "note": "Its own record lists a doubt.", "r²SCAN+rVV10": 1.95, "HSE06-D3(BJ)": 1.95, "rev-vdW-DF2": 1.67, "RPBE": 1.71}], "agreement": {"margin": 0.03, "all methods but RPBE": {"on_each_member's_sign": {"agree": 2, "disagree": 0}, "on_each_pair's_order": {"agree": 0, "disagree": 0, "too_close_to_tell": 1}}, "all methods": {"on_each_member's_sign": {"agree": 2, "disagree": 0}, "on_each_pair's_order": {"agree": 0, "disagree": 0, "too_close_to_tell": 1}}, "HSE06-D3(BJ) against r²SCAN+rVV10": {"on_each_member's_sign": {"agree": 2, "disagree": 0}, "on_each_pair's_order": {"agree": 0, "disagree": 0, "too_close_to_tell": 1}, "mean_difference": 0.005, "mean_absolute_difference_as_percent_of_the_mean_size": 0.3, "mean_absolute_difference_in_changes_between_members_as_percent_of_their_mean_size": null}, "rev-vdW-DF2 against r²SCAN+rVV10": {"on_each_member's_sign": {"agree": 2, "disagree": 0}, "on_each_pair's_order": {"agree": 0, "disagree": 0, "too_close_to_tell": 1}, "mean_difference": -0.275, "mean_absolute_difference_as_percent_of_the_mean_size": 14.0, "mean_absolute_difference_in_changes_between_members_as_percent_of_their_mean_size": null}, "RPBE against r²SCAN+rVV10": {"on_each_member's_sign": {"agree": 2, "disagree": 0}, "on_each_pair's_order": {"agree": 0, "disagree": 0, "too_close_to_tell": 1}, "mean_difference": -0.235, "mean_absolute_difference_as_percent_of_the_mean_size": 12.0, "mean_absolute_difference_in_changes_between_members_as_percent_of_their_mean_size": null}}}, {"quantity": "the reaction energy, in eV", "methods_and_checks": ["Plane-wave PAW DFT on slabs in the DFT code, with no zero-point terms. A learned potential proposed the structures, r²SCAN+rVV10 converged them, and any other method is a single point on those. This sort of step missed our check against measurements. Against 6 measured barriers to the desorption of H₂ from Si, Ge and diamond, and of HCl and HBr from Ge, with zero-point terms added and the lowest of our mechanisms for each, r²SCAN+rVV10 was off by 0.33 eV on average (15% of their mean size), and too high in 4. On the same structures the error was 0.34 eV (15%) in HSE06-D3(BJ), 0.43 eV (19%) in rev-vdW-DF2, 0.49 eV (21%) in RPBE. Of 8 differences over 0.3 eV between those cases, r²SCAN+rVV10 had the right sign in 8, and was off by 0.63 eV (39%) on average. Most of the references rest on desorption peaks with an assumed prefactor, and are uncertain by about 15%. The largest misses, on diamond, are each for one mechanism. RPBE has no dispersion term, so can put a state that dispersion binds, as it does a large adsorbed molecule, far too high. The methods' agreement is therefore also counted without it."], "members": [{"member": "Ge", "note": "Its own record lists a doubt.", "r²SCAN+rVV10": 1.23, "HSE06-D3(BJ)": 1.2, "rev-vdW-DF2": 0.82, "RPBE": 0.68}, {"member": "Ge₀.₈₇₅Sn₀.₁₂₅", "note": "Its own record lists a doubt.", "r²SCAN+rVV10": 1.2, "HSE06-D3(BJ)": 1.16, "rev-vdW-DF2": 0.77, "RPBE": 0.64}], "agreement": {"margin": 0.03, "all methods but RPBE": {"on_each_member's_sign": {"agree": 2, "disagree": 0}, "on_each_pair's_order": {"agree": 0, "disagree": 0, "too_close_to_tell": 1}}, "all methods": {"on_each_member's_sign": {"agree": 2, "disagree": 0}, "on_each_pair's_order": {"agree": 0, "disagree": 0, "too_close_to_tell": 1}}, "HSE06-D3(BJ) against r²SCAN+rVV10": {"on_each_member's_sign": {"agree": 2, "disagree": 0}, "on_each_pair's_order": {"agree": 0, "disagree": 0, "too_close_to_tell": 1}, "mean_difference": -0.035, "mean_absolute_difference_as_percent_of_the_mean_size": 2.9, "mean_absolute_difference_in_changes_between_members_as_percent_of_their_mean_size": 33.3}, "rev-vdW-DF2 against r²SCAN+rVV10": {"on_each_member's_sign": {"agree": 2, "disagree": 0}, "on_each_pair's_order": {"agree": 0, "disagree": 0, "too_close_to_tell": 1}, "mean_difference": -0.42, "mean_absolute_difference_as_percent_of_the_mean_size": 34.6, "mean_absolute_difference_in_changes_between_members_as_percent_of_their_mean_size": 66.7}, "RPBE against r²SCAN+rVV10": {"on_each_member's_sign": {"agree": 2, "disagree": 0}, "on_each_pair's_order": {"agree": 0, "disagree": 0, "too_close_to_tell": 1}, "mean_difference": -0.555, "mean_absolute_difference_as_percent_of_the_mean_size": 45.7, "mean_absolute_difference_in_changes_between_members_as_percent_of_their_mean_size": 33.3}}}]}